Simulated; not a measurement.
{"formula": "AuSbSe", "space_group": "Cm", "property": "electric field gradients and quadrupole couplings", "method": {"name": "r²SCAN+rVV10", "program": "dft", "known_error": "These runs use's own PAW data, which differ from the ground state's."}, "notes": ["The gradients are for atoms at rest. Vzz is the tensor's principal value of largest size. A coupling is the size of eQVzz/h, for the isotope's tabulated quadrupole moment Q (Stone, IAEA, INDC(NDS)-0833, 2021).", "Spin–orbit coupling is left out, which can move the gradients at and beside Au and Sb. In our tests it moved some heavy elements' by next to nothing, and Bi's in Bi₂Se₃ by over half."], "caution": "Some of these results are doubtful; see the notes after them.", "structure": {"cell": {"a": 7.718, "b": 3.954, "c": 4.793, "beta": 91.77}, "sites": [["Au", "2a", 0, 0, 0], ["Sb", "2a", 0.3626, 0, 0.3007], ["Se", "2a", 0.6118, 0, 0.6946]], "relaxed_in": "r²SCAN+rVV10", "starting_structure": "a calculated one from the Alexandria database"}, "values": {"sites": {"Au": {"Vzz_1e21_V_per_m2": 27.0, "asymmetry": 0.01, "Vzz_axis": "at 89° to its shortest bond (to Se)", "isotope": "197Au", "quadrupole_coupling_size_MHz": 357, "highest_NQR_line_MHz": 179}, "Sb": {"Vzz_1e21_V_per_m2": 21.6, "asymmetry": 0.0, "isotope": "121Sb", "quadrupole_coupling_size_MHz": 284, "highest_NQR_line_MHz": 85.1}, "Se": {"Vzz_1e21_V_per_m2": 11.7, "asymmetry": 0.53}}}, "ground_state": {"method": "r²SCAN+rVV10", "program": "dft", "energy_above_hull_meV_per_atom": 38, "magnetic_order": "none"}, "notes_on_the_results": {"notes": ["By Löwdin's projections in the DFT code, Au's d orbitals hold 9.58 electrons, and dxy + dx²−y² − (dxz + dyz)/2 − dz² is −0.19, with z along the axis of Vzz. These counts move charge from anions to cations, so they compare only between sites with like neighbours, and to about 0.03 electron. A positive imbalance makes Vzz more positive, but uneven p orbitals, which aren't counted, often outweigh it.", "The gradient at Au is less sure than the known error says. Those of linear gold(I) were 11 to 38% too small, and those of square-planar gold(III) up to 1.9 mm/s off, most of all where the measured one is near zero.", "At Sb and Se, a coarser mesh of k-points may change the gradient by up to a quarter, or by 0.04 × 10²¹ V/m² where it is small.", "The remaining notes are on the crystal's structure and ground state.", "Another structure of this formula, one built by analogy with a form of AuSbTe, in space group C2/c, lies 37 meV per atom below the crystal."]}, "run_times": {"this_property": ["r²SCAN+rVV10 single point with electric field gradients (3 atoms, 14,400 k-points): 1.8 min on 16 vCPUs (Intel Xeon).", "r²SCAN+rVV10 single point with electric field gradients on a coarser k-mesh as a check (3 atoms, 6,534 k-points): 4.0 min on 4 vCPUs (Intel Xeon).", "r²SCAN+rVV10 single point (3 atoms, 3,024 k-points): 29 s on 16 vCPUs (AMD EPYC).", "Together these used 53 vCPU-minutes."]}}